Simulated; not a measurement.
{"formula": "Ge2TeSe", "space_group": "Pm", "property": "point defect", "of": {"defect": "Se vacancy"}, "method": {"name": "HSE06 supercell at one k-point, with the atoms held where r²SCAN+rVV10 left them after a search in PBEsol, and corrected for its size", "program": "VASP 6.6.1, with our DFT code for the band gap and the permittivities, and pydefect 0.10.1 for the correction", "known_error": "Seven anion vacancies' levels were 0.5 eV from measured ones on average; those tests had no host whose gap r²SCAN closes."}, "notes": ["Charges from +2 to 0 were calculated, in a supercell of 48 atoms whose images lie 11.1 Å apart. There, at one mean-value k-point, away from Γ, VASP relaxed eight defect structures with PBEsol, and then, with r²SCAN+rVV10, the best at each charge that the defect held. A relaxation stops, often at its first step in the second functional, once it is predicted to gain under 4 meV more in the first or 8 meV in the second, and that gain is counted. One that runs out of steps may have up to 50 meV left. The size correction (after Kumagai and Oba) uses a static permittivity of 37 to 99 by axis, from our DFT code's perturbation theory with r²SCAN. That functional gives this crystal next to no gap, so the permittivity is a rough one, from a coarse k-mesh that avoids the points of high symmetry.", "Only the nearest neighbours are listed, so longer bonds may be left out."], "caution": "Some of these results are doubtful; see the notes after them.", "values": {"host_band_gap_eV": 0.2, "stable_charges": null, "transition_levels": null}, "structure": {"cell": {"a": 4.276, "b": 4.045, "c": 5.91, "beta": 94.32}, "sites": [["Ge", "1a", 0, 0, 0], ["Ge", "1b", 0.4645, 0.5, 0.4688], ["Te", "1a", 0.9223, 0, 0.5162], ["Se", "1b", 0.3965, 0.5, 0.03]], "relaxed_in": "r²SCAN+rVV10", "starting_structure": "an ordered model of a disordered alloy, made by putting other elements into a structure from the Materials Project or the Crystallography Open Database and relaxing it with the learned potential PET-OMat"}, "ground_state": {"method": "r²SCAN+rVV10", "program": "our DFT code", "energy_above_hull_meV_per_atom": 58, "magnetic_order": "none"}, "notes_on_the_results": {"notes": ["VASP then ran HSE06 on three of the defect's structures and on the perfect cell, with the atoms held. Those are the states that were stable in r²SCAN or might become so, and the hybrid hasn't tested any other charge. The valence-band top is the perfect cell's highest level, moved by r²SCAN's step from its k-point to the true top, and the gap of 0.2 eV is HSE06's by our DFT code. Spin–orbit coupling is left out, and may narrow that gap by up to a few tenths of an eV.", "The study in r²SCAN has these doubts. A separate search, for the crystal's doping limits, found this defect lower, with a formation energy at the valence-band top of 0.81 eV at a charge of −2 and 0.62 eV at −3. So which charges are stable isn't settled, nor is any level or energy that this undercuts. The hybrid ran only on its structures, so a level beside a charge of −2 and −3 isn't settled here either.", "The defect seems to be neutral at every Fermi level, with no level found in the gap. No positive state was found to be stable in the gap (though the crossing (+2/0) lies only 0.06 eV inside the valence band). No negative state was found to be stable in the gap.", "Counting from the valence-band top, the study from r²SCAN+rVV10's energies, in the same gap, has no level in the gap.", "At a charge of 0, one Ge atom nearby moves 1.2 Å towards the site, and then has 1 Ge at 2.69 Å and 2 Te at 2.79 Å.", "No run was made at a negative charge, since the search stops where PBEsol shows no level of the defect's own for more electrons, so such a state isn't ruled out.", "In r²SCAN+rVV10 the crystal's bands meet or nearly do, so its step to the valence-band top is rough.", "The remaining notes are on the crystal's structure and ground state.", "The ground state's bands, in r²SCAN+rVV10, touch or overlap only slightly, and that functional can close a real gap."]}, "run_times": {"this_property": ["Our DFT code, r²SCAN single point, 2 runs (4 atoms): 5 s (90 k-points) and 8 s (350 k-points) on 4 vCPUs (AMD EPYC).", "Our DFT code, r²SCAN single point with band energies, 6 runs (4 atoms): from 6 s (216 k-points, bands at 20 k-points) to 15 s (216 k-points, bands at 339 k-points) on 4 vCPUs (AMD EPYC), summing to 53 s.", "Our DFT code, r²SCAN single point with band energies (4 atoms, 216 k-points, bands at 2,024 k-points): 24 s on 16 vCPUs (AMD EPYC).", "Our DFT code, HSE06 single point with band energies, 4 runs (4 atoms, 168 k-points): from 54 s (bands at 3 k-points) to 3.1 min (bands at 9 k-points) on 16 vCPUs, summing to 6.4 min.", "Our DFT code, r²SCAN DFPT permittivity and Born charges with their ground state (4 atoms, 72 k-points): 79 s on 4 vCPUs (AMD EPYC).", "Our DFT code, r²SCAN DFPT Γ-point phonons with their ground state (4 atoms, 72 k-points): 3.1 min on 4 vCPUs (AMD EPYC).", "pydefect, finite-size charge corrections, 8 runs: 2 to 3 s each on 4 vCPUs (AMD EPYC), summing to 21 s.", "Its runs, timed or not, include those on the perfect crystal, and the semilocal search for the defect's structures."]}}